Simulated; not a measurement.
{"formula": "Li4MnPtO6", "space_group": "C2", "property": "orbital make-up of the electronic states", "method": {"name": "r²SCAN+U (U = 1.7 eV on Mn), with Löwdin's projections of the states", "program": "our DFT code", "known_error": "In our tests on eleven compounds of Cr to Ni, VASP's U, which acts on other orbitals than our DFT code's, gave the d states 1 to 9 points more of the valence edge, in one made the lowest empty state another band's, and moved the d states' centre up by up to 0.4 eV and the anion's p down by up to 0.6 in the five where those were compared, while another choice of orbitals often changes a share by 10 to 60% of itself."}, "notes": ["Our DFT code projects the states on free atoms' orbitals, made orthogonal by Löwdin's method, and our own script averages over energy, so counts and shares are approximate.", "A shell's centre is the mean energy of the middle 80% of its filled states, over all its element's atoms, and its marks are the means around their 10% and 90% points. Its count includes its share of the bonds, so a formally empty shell has one too.", "What a shell has below the lowest energy that is counted, as in the 2s bands of N, O and F, is left out, so its count can be short.", "Energies are from the valence-band top, and states are counted down to −12 eV. A shell may have gaps between its marks, so its centre is a mean and needn't be a level. Weight in a distant band can pull a mark far out, and the centre too.", "The U lowers the filled states of the shell that it acts on and raises the empty ones, so these figures depend on its size.", "The shares of the highest filled and the lowest empty state are means over any states that are degenerate with them. Those within 0.3 eV can differ, since a flatter band nearby can outweigh that state.", "The rest of the states lies in shells that aren't named, such as most elements' outer s, or in no orbital, as between the atoms. Most metals' empty p shells aren't projected on, so their neighbours' counts and shares take in part of that weight.", "These states are calculated without spin–orbit coupling, which would split Pt 5d.", "The remaining notes are on the crystal's structure and ground state.", "In our tests on oxides, the gap in r²SCAN with a U missed measured ones by 0.5 eV on average, and was about as often too wide as too narrow.", "r²SCAN+U can choose the wrong magnetic order, or give one to a crystal that really has none."], "caution": "The crystal's structure or ground state is in some doubt; see the notes after the results.", "values": {"filled_shells": {"Mn 3d": {"electrons_per_atom": 4.8, "centre_eV": -4.34, "lower_mark_eV": -6.5, "upper_mark_eV": -1.8}, "Pt 5d": {"electrons_per_atom": 7.7, "centre_eV": -3.72, "lower_mark_eV": -6.3, "upper_mark_eV": -0.3}, "O 2p": {"electrons_per_atom": 5.1, "centre_eV": -3.3, "lower_mark_eV": -6.0, "upper_mark_eV": -0.9}}, "shares_within_0.3_eV_of_the_valence_band_top_percent": {"O 2p": 59, "Pt 5d": 37, "Mn 3d": 2, "the rest": 2}, "shares_within_0.3_eV_of_the_conduction_band_bottom_percent": {"Mn 3d": 48, "O 2p": 38, "Pt 5d": 4, "the rest": 9}, "shares_of_the_highest_filled_state_percent": {"O 2p": 63, "Pt 5d": 34, "Mn 3d": 2, "the rest": 2}, "shares_of_the_lowest_empty_state_percent": {"Mn 3d": 51, "O 2p": 34, "Pt 5d": 4, "the rest": 12}, "other_spins_edge_below_the_valence_band_top_eV": 0.03, "other_spins_edge_above_the_conduction_band_bottom_eV": 0.77, "top_and_bottom_have_opposite_spins": false}, "structure": {"cell": {"a": 5.043, "b": 8.732, "c": 5.048, "beta": 109.55}, "sites": [["Li", "2a", 0, 0, 0], ["Li", "2a", 0, 0.3239, 0], ["Li", "2a", 0, 0.6565, 0], ["Li", "2b", 0, 0.161, 0.5], ["Mn", "2b", 0, 0.4939, 0.5], ["Pt", "2b", 0, 0.8275, 0.5], ["O", "4c", 0.227, 0.6529, 0.7316], ["O", "4c", 0.237, 0.4899, 0.2725], ["O", "4c", 0.2399, 0.3402, 0.73]], "relaxed_in": "r²SCAN+U (U = 1.7 eV on Mn)", "starting_structure": "a calculated one from the Open Quantum Materials Database"}, "ground_state": {"method": "r²SCAN+U", "program": "our DFT code", "energy_above_hull_meV_per_atom": 5, "magnetic_order": "ferromagnetic", "kind_of_order_is_decided_in_this_method": false}, "notes_on_the_results": {"notes": ["The remaining notes are on the crystal's structure and ground state.", "The magnetic order is undecided, since the lowest states are too close to rank with confidence.", "The gap depends on the order: in r²SCAN+U and on the same k-points, another state, with opposed spins and no net moment, has a gap that is 0.27 eV wider."]}, "run_times": {"this_property": ["Our DFT code, r²SCAN+U single point with density of states (12 atoms, 6×6×6 k-mesh, 2,028-point k-mesh for the density of states, spin-polarised): 92 s on 16 vCPUs (Intel Xeon)."]}}